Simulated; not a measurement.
{"property": "XPS core-level shifts at a defect", "host": "β-Ga₂O₃", "formula": "Ga2O3", "space_group": "C2/m", "defect": "an interstitial Ga", "symbol": "Ga_i(+1)", "charge": 1, "series": ["Core-level shifts of the host's atoms around native defects in β-Ga₂O₃"], "method": "Every value is calculated by DFT, and not measured, in the plane-wave PAW program VASP 6.6.1. The cell has 170 sites, on a lattice from r²SCAN in our DFT code, with one mean-value k-point, a cutoff of 410 eV, a finer grid for the density than usual and the PAW files Ga_d_GW and O. The start is the lowest state of this charge in an earlier search of many sites, shapes and spins, in r²SCAN and HSE06. Its relaxation is in the meta-GGA r²SCAN, as a closed shell. That state's bonds, charges and core levels are used to choose at most three atoms, within 5.5 Å of the defect. On that structure, r²SCAN, the screened hybrid HSE06 and the GGA PBEsol give each one's binding energy as the difference of two total energies (ΔSCF), without and with a whole core hole. Its electron leaves the cell, the valence electrons relax, and the atoms and the other core electrons are held. The hole has no spin, and there is no spin–orbit coupling. Such an energy holds a constant of the PAW file, so only its shift is given, from a reference in the same supercell. Our own code aligns each cell with the perfect one by its far atoms' core levels, and takes out the potential of a charged defect's images, as Kumagai and Oba's point charges (Phys. Rev. B 89, 195205) in the crystal's calculated static permittivity. Bader charges are from critic2, with the smooth valence density summed in the whole density's basins, so they can differ from all-electron ones. The warm-ups start from neutral atoms' density, which in a charged cell draws a harmless warning from VASP's mixer (BRMIX).", "definitions": "A positive shift is to a higher binding energy. It's that between two peaks of one sample, with one Fermi level, in the limit of few defects. A defect that moves the Fermi level also moves all the peaks together, which isn't counted. A charged defect's own potential is counted, with no screening by free carriers or by a nearby defect of the other sign. The initial-state part is from the Kohn–Sham core level in the ground state, and the screening part is the rest, which is negative where the electrons screen the hole better than at the reference. The final state is the one that an SCF with a closed shell reached, and there are no satellites, widths or intensities. Few atoms lie beside a dilute defect, so a shift doesn't show that its peak could be seen. A small v is a vacancy.", "lab_check": "This method missed its lab check, whose mark was a mean miss of 25%. On 36 shifts of a host's atom with one or two known bonds changed, r²SCAN's mean miss was 0.63 eV, or 56% of the measured shifts' mean size (59% in HSE06 and 52% in PBEsol). Of the 34 that were measured at 0.3 eV or more, it gave 33 the right sign and 1 almost no shift, but it gave the smaller shift of Si–H in silicon the wrong sign. All are lines of O, C, Si, Ge or As, so no metal's line was checked, and none was measured at a lone defect in a bulk crystal. They are of the same bond at a surface, at an interface or in a film, where its strain, screening and charge differ. Our shift was too large in 13 of the 14 where our defect was charged (mostly O–H), and too small in 15 of the 22 where it was neutral. On 6 shifts between two forms of a guest, mostly in heavily doped or implanted samples, r²SCAN's mean miss was 2.55 eV (89%), with every sign right. Most of that miss is from two shifts in SiO₂ between forms of opposite charge, which it made about 2.5 times too large.", "known_error": "In our tests in r²SCAN, a cell about twice as large moved 35 shifts at 16 charged defects by a mean 0.02 eV (1.5% of their mean size) and at most 0.08, and 12 shifts at 6 neutral ones by a mean 0.04 eV (6%) and at most 0.15, at a deep defect in silicon. A cutoff of 600 eV with harder PAW files for the light elements moved 20 shifts by a mean 0.01 eV (0.7%). Like atoms' core levels in the perfect cells differ by up to 0.04 eV, and mostly by under 0.01, so a shift of under 0.1 eV means little. Searching 61 defects again, with three times the random moves, found a lower state at 7 of their 183 stable charges (4%).", "lines": [{"line": "Ga 2p", "atom": "Ga1", "which": "part of the defect itself, on no site of Ga's own or sharing one", "neighbours_in_r²SCAN": "4 O at 1.95 to 2.04 Å and 1 Ga at 2.26 Å", "Bader_charge_in_r²SCAN_e": 1.41, "against": "the mean line of Ga's sites in the perfect crystal", "shift_eV": {"r²SCAN": -0.31, "HSE06": -0.4, "PBEsol": -0.19}, "agreement_between_methods": "The three methods agree on the sign. They span 0.21 eV, or 70% of their mean size.", "parts_in_r²SCAN_eV": {"initial_state": 0.36, "screening": -0.67}, "alignment_and_images_included_in_r²SCAN_eV": 0.39, "reference_sites_in_r²SCAN": [{"share": 0.5, "neighbours": "4 O at 1.84 to 1.87 Å", "Bader_charge_e": 1.91, "shift_from_the_mean_eV": 0.04}, {"share": 0.5, "neighbours": "6 O at 1.94 to 2.08 Å", "Bader_charge_e": 2.0, "shift_from_the_mean_eV": -0.04}]}, {"line": "O 1s", "atom": "O5", "which": "of the O at and around the defect, the one with the largest initial-state shift, which is on or near a site of its own, 2.0 Å from the nearest part of the defect", "neighbours_in_r²SCAN": "4 Ga at 1.93 to 2.12 Å", "Bader_charge_in_r²SCAN_e": -1.31, "against": "the line of O on the same kind of site in the perfect crystal", "shift_eV": {"r²SCAN": 0.89, "HSE06": 0.88, "PBEsol": 0.86}, "shift_from_the_mean_line_of_all_its_sites_eV": {"r²SCAN": 0.66, "HSE06": 0.65, "PBEsol": 0.64}, "agreement_between_methods": "The three methods agree on the sign. They span 0.03 eV, or 3% of their mean size.", "parts_in_r²SCAN_eV": {"initial_state": 1.2, "screening": -0.31}, "alignment_and_images_included_in_r²SCAN_eV": 0.38, "reference_sites_in_r²SCAN": [{"share": 0.33, "neighbours": "4 Ga at 1.87 to 2.08 Å", "Bader_charge_e": -1.31, "shift_from_the_mean_eV": 0.1}, {"share": 0.33, "neighbours": "3 Ga at 1.84 to 1.94 Å", "Bader_charge_e": -1.3, "shift_from_the_mean_eV": 0.12}, {"is_this_atom's": true, "share": 0.33, "neighbours": "3 Ga at 1.84 to 1.94 Å", "Bader_charge_e": -1.3, "shift_from_the_mean_eV": -0.22}]}, {"line": "Ga 2p", "atom": "Ga7", "which": "of the Ga at and around the defect, the one with the largest initial-state shift, which is on or near a site of its own, 2.7 Å from the nearest part of the defect", "neighbours_in_r²SCAN": "4 O at 1.79 to 1.93 Å", "Bader_charge_in_r²SCAN_e": 1.88, "against": "the line of Ga on the same kind of site in the perfect crystal", "shift_eV": {"r²SCAN": 0.54, "HSE06": 0.53, "PBEsol": 0.5}, "shift_from_the_mean_line_of_all_its_sites_eV": {"r²SCAN": 0.58, "HSE06": 0.58, "PBEsol": 0.57}, "agreement_between_methods": "The three methods agree on the sign. They span 0.04 eV, or 8% of their mean size.", "parts_in_r²SCAN_eV": {"initial_state": 0.66, "screening": -0.12}, "alignment_and_images_included_in_r²SCAN_eV": 0.38, "reference_sites_in_r²SCAN": [{"is_this_atom's": true, "share": 0.5, "neighbours": "4 O at 1.84 to 1.87 Å", "Bader_charge_e": 1.91, "shift_from_the_mean_eV": 0.04}, {"share": 0.5, "neighbours": "6 O at 1.94 to 2.08 Å", "Bader_charge_e": 2.0, "shift_from_the_mean_eV": -0.04}]}], "structure_in_r²SCAN": {"shape": "One Ga lies between the sites, with 4 O at 1.95 to 2.04 Å and 1 Ga at 2.26 Å. Of the host's other atoms, these have drawn apart: Ga–O from 1.94 to 2.98 Å, Ga–O from 2.01 to 2.88 Å and Ga–O from 1.94 to 2.98 Å.", "largest_force_eV_per_Å": 0.03, "triplet_above_the_closed_shell_at_this_structure_and_k_point_eV": 1.42, "nearest_and_most_shifted_atoms": {"columns": "atom, x, y and z (Å from the defect's middle), Bader charge (e), and initial-state shift (eV; Ga 2p and O 1s) from its own site in the perfect crystal, or for one of the defect's own atoms from its reference", "rows": ["Ga1 0.000 0.000 0.000 +1.41 +0.36", "O2 -0.439 1.838 -0.487 -1.29 +0.17", "O3 -0.434 -1.839 -0.486 -1.29 +0.16", "O4 1.161 0.003 1.615 -1.32 +0.30", "O5 1.633 0.006 -1.231 -1.31 +1.20", "Ga6 -1.718 -0.001 1.473 +1.29 +0.36", "Ga7 2.622 0.012 0.421 +1.88 +0.66", "Ga8 -1.214 1.588 -2.130 +1.90 +0.34", "Ga9 -1.218 -1.598 -2.128 +1.89 +0.32", "O10 -2.145 -0.003 -2.230 -1.29 +0.59", "O11 -1.245 1.627 2.433 -1.30 +0.53", "O12 -1.238 -1.624 2.440 -1.30 +0.53", "O13 -3.309 -0.002 0.555 -1.31 +0.21", "Ga14 -1.018 -3.067 0.904 +2.00 +0.40", "Ga15 -1.031 3.066 0.899 +2.00 +0.40", "Ga16 0.729 1.526 3.017 +2.00 +0.38", "Ga17 2.069 1.547 -2.596 +2.00 +0.56", "Ga18 2.068 -1.551 -2.604 +2.00 +0.55", "O19 -3.409 0.006 3.266 -1.31 +0.74"]}, "primitive_cell_Å": ["0.0000 3.0398 0.0000", "-1.3888 0.0000 5.6410", "6.1283 -1.5199 0.0022"], "supercell_matrix": [[-2, -2, -1], [-4, 1, 0], [1, -1, -2]], "nearest_image_Å": 12.6}, "run_times": ["r²SCAN relaxation in VASP, with core levels and a triplet's single point (171 atoms): 2,140 s on 16 vCPUs (AMD EPYC).", "r²SCAN relaxation of the perfect cell in VASP, with core levels (170 atoms): 1,010 s on 16 vCPUs (AMD EPYC).", "r²SCAN single point in VASP, and its Bader charges in critic2, 2 runs (170 to 171 atoms): 463 to 614 s each on 16 vCPUs (AMD EPYC, Intel Xeon).", "r²SCAN single points without a core hole and with each, in VASP, from a semilocal warm-up, 3 runs (170 to 171 atoms): 1,488 to 2,180 s each on 16 vCPUs (AMD EPYC).", "HSE06 single point without a core hole, in VASP, from a semilocal warm-up, 2 runs (170 to 171 atoms): 2,132 to 2,408 s each on 16 vCPUs (AMD EPYC).", "HSE06 single point with a core hole, in VASP, from a semilocal warm-up, 8 runs (170 to 171 atoms): 2,048 to 3,820 s each on 16 vCPUs (AMD EPYC, Intel Xeon).", "PBEsol single points without a core hole and with each, in VASP, from a semilocal warm-up, 3 runs (170 to 171 atoms): 679 to 1,094 s each on 16 vCPUs (AMD EPYC).", "PBEsol single point without a core hole, in VASP, from a semilocal warm-up (170 atoms): 371 s on 16 vCPUs (AMD EPYC)."]}